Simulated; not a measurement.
{"formula": "YScO2S", "space_group": "P2_1/m", "property": "elastic stiffness", "method": {"name": "r²SCAN, from the stresses under strains of about 1% with the atoms relaxed, at 0 K", "program": "dft", "known_error": "In our tests of r²SCAN on semiconductors and insulators without moments, the bulk modulus was typically 6% from the measured one (167 crystals), and the shear modulus 4%, mostly too high (57)."}, "notes": ["The constants are the independent ones, in Voigt's notation, with x along a and y in the plane of a and b.", "The first three moduli are a polycrystal's, as Hill's means of Reuss's and Voigt's bounds, and they give the sound speeds and the Debye temperature. The hydrostatic bulk modulus is a single crystal's, in the limit of zero pressure. The minimum conductivity is Cahill's estimate of what vibrations alone would carry in the same solid fully disordered, at high temperature, and isn't the crystal's.", "An elastically stable crystal can still have unstable vibrations.", "The remaining notes are on the crystal's structure and ground state.", "The gap in r²SCAN is typically 20 to 30% too narrow, by our tests."], "caution": "Some of these results are doubtful; see the notes after them.", "values": {"bulk_modulus_GPa": 82.1, "shear_modulus_GPa": 43.2, "young_modulus_GPa": 110, "poisson_ratio": 0.28, "elastically_stable": true, "elastic_constants_GPa": {"C11": 108, "C12": 40.1, "C13": 67.8, "C22": 198, "C23": 72.6, "C33": 223, "C44": 71.9, "C55": 39.5, "C66": 25.9, "C15": 33.3, "C25": 20.2, "C35": 7.1, "C46": -12.1}, "density_g_per_cm3": 3.95, "hydrostatic_bulk_modulus_GPa": 65.4, "bulk_modulus_bounds_GPa": [65.4, 98.9], "shear_modulus_bounds_GPa": [35.7, 50.7], "universal_anisotropy_index": 2.6, "bulk_over_shear_modulus": 1.9, "young_moduli_along_x_y_z_GPa": [62.8, 166, 159], "linear_compressibilities_along_x_y_z_per_TPa": [11.2, 3.89, 0.17], "longitudinal_sound_speed_km_per_s": 5.95, "transverse_sound_speed_km_per_s": 3.31, "mean_sound_speed_km_per_s": 3.68, "debye_temperature_K": 429, "minimum_lattice_thermal_conductivity_W_per_m_K": 1.1}, "structure": {"cell": {"a": 6.339, "b": 3.925, "c": 7.295, "beta": 113.56}, "sites": [["Y", "2e", 0.1925, 0.25, 0.4417], ["Sc", "2e", 0.1609, 0.25, 0.9396], ["O", "2e", 0.9591, 0.25, 0.0985], ["O", "2e", 0.9935, 0.25, 0.6365], ["S", "2e", 0.5216, 0.25, 0.268]], "relaxed_in": "r²SCAN", "starting_structure": "a calculated one from the Alexandria database"}, "ground_state": {"method": "r²SCAN", "program": "dft", "energy_above_hull_meV_per_atom": 51, "magnetic_order": "none"}, "notes_on_the_results": {"notes": ["The crystal is so anisotropic that its polycrystal's moduli are only a rough guide."]}, "run_times": {"this_property": ["r²SCAN relaxation in a fixed cell for the elastic constants, 9 runs (10 atoms, 120 k-points): from 6 s (6 steps) to 29 s (5 steps) on 16 vCPUs, summing to 2.3 min."]}}